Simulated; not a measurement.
{"formula": "HfZrO4", "space_group": "P2_1", "property": "point defect", "of": {"defect": "Ce on Zr's site"}, "method": {"name": "r²SCAN supercell at one k-point, searched from several starting structures in PBEsol, corrected for its size, and set against HSE06's band edges, with the energies of the states that are stable or nearly so from a larger supercell of 192 atoms", "program": "VASP 6.6.1, with our DFT code for the band edges and the permittivity, and pydefect 0.10.1 for the correction", "known_error": "Levels of a 4f shell weren't checked against measurement, but in r²SCAN Eu's lay 1.1 and 2.9 eV nearer the valence band, in two crystals, than an empirical model of spectra puts them; formation energies were 0.5 eV off for Schottky and Frenkel pairs, nearly all in halides, and a like calculation of neutral oxygen vacancies was 0.8 eV off; those tests had no larger supercell."}, "notes": ["Charges from +2 to −2 were calculated, in a supercell of 96 atoms whose images lie 10.5 Å apart. There, at one mean-value k-point, away from Γ, VASP relaxed 42 defect structures with PBEsol, and then, with r²SCAN, the best at each charge that the defect held. A relaxation stops, often at its first step in the second functional, once it is predicted to gain under 4 meV more in the first or 8 meV in the second, and that gain is counted. One that runs out of steps may have up to 50 meV left. The size correction (after Kumagai and Oba) uses a static permittivity of 20 to 26 by axis.", "Where Ce has a partly filled d or f shell, its levels are less sure, since r²SCAN misplaces such a shell. Spin–orbit coupling is left out, though it is strong in the f shell of Ce.", "The remaining notes are on the crystal's structure and ground state.", "The gap in r²SCAN is typically 20 to 30% too narrow, by our tests."], "caution": "Some of these results are doubtful; see the notes after them.", "values": {"host_band_gap_eV": 5.71, "stable_charges": [0, -1], "transition_levels": [{"charges": "0/-1", "above_valence_band_eV": 3.66, "below_conduction_band_eV": 2.05}], "formation_energy_with_fermi_level_at_valence_band_top_eV": {"0": 0.61, "-1": 4.27, "-2": 10.1}, "formation_energy_with_fermi_level_in_mid_gap_eV": 0.61, "growth_for_these_energies": {"favours_the_defect": "most", "chemical_potentials_from_elements_at_0_K_eV": {"Ce": -4.57, "Zr": -4.64}, "in_equilibrium_with": ["the phases into which the crystal would decompose, in its place", "solid HfO₂ from the Materials Project", "solid CeO₂ from the Materials Project"]}, "unpaired_electrons": {"0": 0, "-1": 1}, "capture_of_a_carrier": {"charge_before": -1, "captures": "hole", "zero_phonon_line_eV": 3.66, "relaxation_energy_eV": 0.86, "mean_phonon_energy_meV": 72, "huang_rhys_factor": 12.0, "classical_barrier_to_nonradiative_capture_eV": 2.27, "emission_peak_if_radiative_eV": 2.8, "emission_width_at_300_K_eV": 0.62}}, "structure": {"cell": {"a": 5.051, "b": 5.078, "c": 5.267, "beta": 90.03}, "sites": [["Hf", "2a", 0.2324, 0, 0.032], ["Zr", "2a", 0.2341, 0.5011, 0.4687], ["O", "2a", 0.0367, 0.2498, 0.7327], ["O", "2a", 0.0386, 0.7501, 0.7709], ["O", "2a", 0.428, 0.1387, 0.3662], ["O", "2a", 0.4338, 0.6433, 0.133]], "relaxed_in": "r²SCAN", "starting_structure": "an ordered model of a disordered alloy, made by putting other elements into a structure from the Materials Project or the Crystallography Open Database and relaxing it with the learned potential PET-OMat"}, "ground_state": {"method": "r²SCAN", "program": "our DFT code", "energy_above_hull_meV_per_atom": 19, "magnetic_order": "none"}, "notes_on_the_results": {"notes": ["Aligned by the mean electrostatic potential, HSE06's valence-band top lies 0.72 eV below r²SCAN's, and its conduction-band bottom 0.42 eV above r²SCAN's, whose gap is 4.57 eV with the supercell's settings. These values leave out spin–orbit coupling, which narrows the ground state's gap by 0.03 eV. Unless it is said below, a deep level stays put while those edges move, so its depth changes by that edge's shift.", "With r²SCAN, VASP also relaxed the states that are stable or nearly so in a larger supercell, of 192 atoms whose images lie 14.3 Å apart, and corrected them likewise. That changed their energies by 0.00 eV at +2, +0.03 eV at +1 with the hole trapped, −0.01 eV at 0, −0.03 eV at −1 and −0.03 eV at −2. The results include those changes, while the structures, the relaxation that follows a capture and any other state's energy are the first cell's. Counting from the valence-band top, the first cell alone gave (+1/0) at 0.64 eV; (0/−1) at 3.68 eV. Not all of that is settled.", "At a charge of 0, it has 7 O at 2.13 to 2.38 Å, where Zr had 7 O at 2.04 to 2.26 Å. At a charge of −1, with one unpaired electron and 93% of the atoms' spin on one Ce, it has 7 O at 2.21 to 2.44 Å, where Zr had 7 O at 2.04 to 2.26 Å. At a charge of +1 the defect has the localised hole. 69% of its orbital is on one O, with 7% on another O nearby. The first O's 2 bonds to Hf, of 2.04 to 2.15 Å, lengthen by 0.10 Å, and its bond to Zr, of 2.16 Å, lengthens by 0.14 Å.", "At a charge of +2 it or the atoms near it can rearrange, but the best such structure that was found misses being stable by 0.06 eV where it comes nearest: it has 7 O at 2.10 to 2.39 Å, where Zr had 7 O at 2.04 to 2.26 Å, and lies 0.3 Å off the site, and one O atom has moved 1.0 Å off its site.", "These energies put the crystal 19 meV per atom above its competing phases of other formulas, which is within the functional's error, so it is taken as level with them, which narrows the chemical potentials' range or fixes them.", "At a charge of −1 the defect can capture a hole from the valence-band top, which frees 3.66 eV. The atoms then move, by 1.3 amu^½ Å in mass-weighted distance, and give 0.86 eV to phonons, so the emission peaks at 2.80 eV. Of that relaxation, 0.30 eV is the correction for the cell's size, mostly for the ions' polarisation beyond it. The motion and its forces are only those within the cell. By the forces that set off that motion, the phonons' mean energy is 72 meV, and so the Huang–Rhys factor is 12. That makes the band 0.59 eV wide at half its height in the cold, and 0.62 eV at 300 K. The two states' parabolas cross 2.3 eV up, which is the classical barrier to capture without light. Any error in HSE06's gap passes into these energies. Stiff modes rule the phonons' mean energy, so the Huang–Rhys factor is a lower bound. This isn't the light of a transition within Ce's own d or f shells, which wasn't calculated. The hole is taken from its band's edge, though by this method it first traps itself in this crystal, by 0.58 eV, which would lower the zero-phonon line by as much. In our tests in GaN, this method's emission peaks were 0.15 to 0.9 eV too low.", "A hole traps itself beside it by 0.60 eV, and in the perfect crystal by 0.58 eV, so the defect hardly binds it, and the energy and levels at a charge of +1 aren't counted.", "These numbers aren't settled, and are only for information. With the Fermi level at the valence-band top, the formation energy came out at 0.06 eV at a charge of +2 and 0.01 eV at +1. A localised carrier's energy is from an orbital of the distorted cell without it, and moves with its band edge from r²SCAN to HSE06. Counted from the valence-band top, the runs put the level (+1/0) at 0.60 eV.", "O₂ is taken as no richer than at 1000 K and 1 bar, and all else is at 0 K. With the Fermi level less than 1.44 eV below the conduction-band bottom its energy is below zero, so it would form until it had pushed the Fermi level back.", "At a charge of −2, where it isn't stable, the last carriers may be the band's own, which only so small a cell holds near the defect. An electron that might trap itself beside it wasn't sought. Only the nearest neighbours are listed, so longer bonds may be left out. HSE06 often makes so wide a gap too narrow, by a few tenths of an eV or, in the widest, by over 2 eV, so levels may lie further from one edge or both than is given, and one just inside the true gap may be missed. The edges' error also passes into the formation energies of charged states, and of those with a shallow or localised carrier."]}, "run_times": {"this_property": ["Our DFT code, r²SCAN single point (12 atoms, 90 k-points): 17 s on 4 vCPUs (Intel Xeon Platinum 8488C).", "Our DFT code, HSE06 single point with band energies (12 atoms, 36 k-points, bands at 9 k-points): 2.0 min on 16 vCPUs (AMD EPYC).", "Our DFT code, r²SCAN single point with band energies (12 atoms, 128 k-points, bands at 4 k-points): 21 s on 4 vCPUs (Intel Xeon).", "Our DFT code, r²SCAN DFPT Γ-point phonons, permittivity and Born charges with their ground state (12 atoms, 90 k-points, 90-point k-mesh for the density and further k-points of its own for the field's response): 1.8 min on 4 vCPUs (Intel Xeon 6975P-C).", "pydefect, finite-size charge corrections, 54 runs: 2 to 6 s each on 4 vCPUs (AMD EPYC), summing to 2.5 min.", "Its runs, timed or not, include those on the perfect crystal, and any on an element, but not those behind its hull of competing phases."]}}